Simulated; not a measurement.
{"formula": "C", "space_group": "Fd-3m", "property": "the optical frequencies, with the atoms that move in each", "method": {"name": "lattice dynamics at Γ, starting from the crystal as relaxed in MS2", "program": "VASP 6.6.1", "run_in": "MS2", "as_run": ["VASP calculated the vibrations at Γ from displacements in MS2, for the relaxed crystal."], "in_general": "The harmonic frequencies at the zone centre of the primitive cell are calculated in the ground state's own method and magnetic order, for a metal or an insulator. They leave out the longitudinal shift, anharmonicity and the rest of the zone, so they can't show that a crystal is stable. Against 15 or more crystals' measurements, r²SCAN's and HSE06's highest frequency was typically 2 or 3% off, more if soft. Our DFT code gives the force constants, or VASP the forces on displaced atoms, from which our own scripts take them. The scripts impose the crystal's symmetry and the acoustic sum rule, and find the modes."}, "notes": ["VASP calculated the vibrations at Γ from displacements in MS2, for the relaxed crystal."], "values": {"lowest_optical_vibration_at_Γ_in_cm⁻¹": 1366, "highest_vibration_at_Γ_without_the_longitudinal_shift_in_cm⁻¹": 1366}, "structure": {"origin_choice": 2, "cell": {"a": 3.551}, "sites": [["C", "8a", 0.125, 0.125, 0.125]], "relaxed_in": "MS2", "starting_structure": "a measured one from the Crystallography Open Database"}, "notes_on_the_results": {"notes": ["Optical vibrations at Γ in cm⁻¹: 1366 (×3).", "The root mean square of all the frequencies at Γ, with the three acoustic ones as zero, is 966 cm⁻¹."]}, "run_times": {"this_calculation": ["VASP, MS2 forces in one displaced cell for Γ phonons (2 atoms, 9×9×9 k-mesh): 13 s on 16 vCPUs (AMD EPYC)."]}}